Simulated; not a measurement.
{"material": "amorphous SiO₂/largely crystalline HfO₂ with an oxide layer of 50% Tb and 50% Ti", "family": "dipole layers between amorphous silica and largely crystalline hafnia", "design": {"dopant": "Tb", "codopant": "Ti", "share": 50}, "added_cations_1e14_per_cm2": {"Tb": 3.63, "Ti": 3.63}, "method": "Learned potentials made this structure. NEP89 quenched the two films, and PET-MAD relaxed them, and then, with every mass set to 25 u, melted the middle of the stack at 5000 K, held it at 3200 K for 4.5 ps, cooled it to 1400 K in 9 ps and then to 100 K, and relaxed it. r²SCAN in our DFT code at 500 eV (PAW, Γ point, dipole correction) then relaxed it for up to 12 steps, towards 0.12 eV/Å. Atoms tagged 0 stayed where the potentials put them, and those tagged 2 moved as one body. The undoped stacks' and crystalline oxides' values were calculated beforehand in our DFT code, with the same PAW files. A threshold shift is the vacuum step of a blank, which is the same stack with a layer of HfO₂, less this stack's. The learned potential is poor for open 4f shells, so it melted Y in place of Tb, and only the DFT relaxation tells the two apart. There Tb is trivalent, with its 4f electrons held in the core, so their levels are left out of the gap.", "check_against_measurements": "This method missed its check: for six elements, differences between mean shifts were 0.32 V off, where 0.25 was allowed and predicting no change gives 0.44. That supports a large change's direction, and not its size. The other quantities are unchecked. No measured shift was compared for Tb. Measured with Ti alone, in other stacks: about +0.25 V for 1 nm of its oxide (Maeng et al., Applied Physics Letters 96, 082905, 2010).", "limits": "There is no silicon channel, gate metal or fixed charge, and the layer was put at the interface by hand. The potentials have no explicit long-range electrostatics. PET-MAD's energies favour large dipoles more than r²SCAN's do, so it probably exaggerates differences between layers. The slab's free faces can set its gap. The melt's height is fixed by an assumed volume for each oxide, which the added thickness mostly repeats.", "note": "This is one small glass. Its step scatters from glass to glass by 0.6 to 1.2 V, depending on the layer, so only the mean of many is a prediction. A state's shares are as our DFT code divides it among the atoms, and another division would give other shares.", "caution": "Some of these results are doubtful; see the notes after them.", "zero_of_the_shifts": "The blank only adds HfO₂ to HfO₂, which should shift nothing, yet its vacuum step lies 0.26 ± 0.05 V from that of the stack with no layer, for an unknown cause. So the zero of these shifts is unsure by about that much, and those from the blank were mostly more negative than the measured ones. This layer's mean shift is negative from the blank and positive from the stack with no layer, so the calculation doesn't show which way it moves a threshold.", "threshold_shift_of_all_cells_V": {"mean": -0.234, "standard_error": 0.068, "cells": 128, "mean_from_the_stack_with_no_layer": 0.031}, "r2SCAN": {"vacuum_step_hafnia_less_silica_eV": -1.156, "slab_gap_eV": 3.132, "highest_filled_state_shares": {"O": 0.95, "Si": 0.01, "Hf": 0.02, "Tb": 0.0, "Ti": 0.01}, "lowest_empty_state_shares": {"O": 0.25, "Si": 0.01, "Hf": 0.01, "Tb": 0.01, "Ti": 0.71}, "threshold_shift_V": 0.206, "largest_force_left_eV_per_angstrom": 0.369, "dopants": {"Tb": {"effective_coordination_number": 4.87, "oxygen_bond_angstrom": 2.257, "share_of_its_oxygens_on_Si": 0.35, "share_of_its_oxygens_on_Hf": 0.65}, "Ti": {"effective_coordination_number": 4.17, "oxygen_bond_angstrom": 1.86, "share_of_its_oxygens_on_Si": 0.33, "share_of_its_oxygens_on_Hf": 0.5}}, "Si_O_Si_bridges": 42, "oxygens_on_one_Si": 12, "O_O_bonds": 0}, "structure_from_the_learned_potentials": {"cell_angstrom": [10.5, 10.5, 29.0], "elements": "O O O O Si O O Si O O O Si O O Si O O Si O O O O O O O O O O Si O Si O Si O O Si O Si O O O O Si O Si O O Si O O Si Si Si O O Si O O O O O Si Si O Si Si O Si Si Si O O O O O O O O O O Hf Hf Hf Hf Hf O Hf O O Hf Hf O O O O O O O O Hf O O O Hf Hf O Hf O O Hf Hf O Hf O O Hf O O O O O O Hf O O Hf Hf Hf O O Hf Hf Hf O Hf O O O O O O O O O Tb O Tb Tb O O Ti O O O O O O O Tb Ti O Ti O O Ti O", "tags": "0100001010110000100011001011011001110111011010101010100011111110001101102121212122212111221212222211221212211112222121111221121121112222111112211111111111111111111111", "positions_angstrom": [[1.927, 1.31, 7.732], [7.931, 9.152, 12.225], [3.949, 4.829, 5.961], [0.362, 1.265, 5.611], [1.901, 1.433, 6.099], [4.692, 8.739, 5.477], [4.553, 6.359, 15.114], [2.369, 4.428, 6.091], [0.319, 2.516, 13.849], [0.579, 6.617, 7.535], [8.864, 0.46, 16.269], [5.881, 5.415, 14.93], [9.398, 4.539, 7.312], [5.057, 4.369, 8.162], [8.849, 8.543, 6.156], [2.846, 0.21, 5.585], [1.586, 9.469, 12.066], [0.757, 1.27, 8.848], [10.086, 7.746, 5.435], [2.122, 8.178, 5.956], [9.367, 0.857, 12.112], [9.65, 7.25, 12.606], [7.41, 8.107, 5.524], [7.438, 3.297, 8.537], [5.272, 2.556, 9.968], [5.612, 6.641, 6.77], [5.019, 7.911, 9.604], [2.588, 7.969, 10.31], [5.364, 5.053, 6.731], [9.207, 8.161, 15.438], [5.917, 5.555, 11.916], [6.166, 9.104, 7.595], [8.04, 3.655, 7.06], [9.498, 3.423, 11.771], [10.499, 4.949, 9.635], [9.064, 8.486, 9.323], [9.86, 1.13, 8.044], [9.386, 2.283, 12.96], [4.426, 6.111, 11.459], [0.678, 2.478, 9.915], [2.357, 2.89, 5.537], [8.608, 9.986, 9.852], [8.269, 7.572, 11.867], [6.804, 4.389, 6.25], [0.294, 3.819, 10.794], [1.598, 4.3, 7.546], [4.415, 8.569, 12.123], [5.981, 8.136, 6.287], [6.874, 0.928, 11.318], [1.528, 5.65, 5.336], [5.416, 1.13, 10.658], [9.491, 1.085, 6.457], [6.074, 3.782, 9.32], [8.904, 10.156, 6.005], [3.611, 9.394, 7.783], [0.962, 7.053, 6.017], [5.798, 4.822, 13.382], [0.086, 8.277, 9.869], [8.247, 7.426, 10.223], [1.298, 10.474, 9.705], [6.422, 4.716, 10.614], [8.199, 10.494, 11.364], [4.074, 7.573, 10.868], [8.875, 8.168, 7.731], [4.966, 9.235, 8.674], [0.256, 5.11, 8.05], [1.412, 4.377, 11.789], [8.406, 6.969, 16.147], [3.306, 9.262, 6.183], [1.357, 9.048, 10.454], [5.197, 0.037, 9.521], [8.444, 2.309, 6.237], [2.354, 6.529, 23.602], [2.276, 0.15, 19.98], [2.35, 1.28, 23.605], [7.574, 10.366, 18.312], [5.852, 8.969, 23.66], [7.553, 5.125, 18.184], [4.099, 1.319, 21.65], [3.023, 2.831, 13.86], [9.353, 5.158, 22.13], [4.103, 2.573, 23.235], [0.604, 7.821, 23.232], [9.49, 4.289, 17.893], [7.601, 7.822, 23.232], [9.372, 5.74, 16.477], [0.548, 6.796, 19.555], [9.47, 0.144, 19.964], [7.602, 1.322, 21.65], [0.603, 2.571, 23.233], [0.548, 1.62, 19.574], [2.353, 8.97, 23.664], [2.397, 7.955, 19.817], [0.604, 4.043, 21.844], [0.598, 1.321, 21.648], [2.353, 3.721, 23.662], [9.351, 6.526, 23.602], [7.6, 6.572, 21.648], [2.523, 4.669, 16.132], [9.324, 9.367, 18.268], [5.851, 6.528, 23.602], [9.353, 3.717, 23.656], [0.593, 0.081, 14.745], [2.355, 10.408, 22.135], [7.574, 6.678, 19.488], [5.852, 1.28, 23.605], [5.852, 5.158, 22.131], [0.552, 0.243, 17.932], [9.387, 5.461, 19.935], [2.255, 9.332, 18.369], [4.085, 1.453, 19.519], [7.602, 9.295, 21.844], [5.852, 10.408, 22.135], [9.353, 8.966, 23.656], [5.853, 3.72, 23.659], [7.512, 1.502, 19.496], [4.1, 6.57, 21.645], [3.885, 0.067, 17.953], [3.464, 7.882, 17.421], [4.14, 5.396, 18.023], [5.808, 5.414, 20.002], [4.102, 4.043, 21.845], [4.102, 7.82, 23.232], [5.804, 2.712, 19.791], [9.294, 3.001, 16.304], [7.603, 2.573, 23.233], [0.117, 1.477, 16.307], [5.832, 4.057, 18.268], [4.102, 9.293, 21.846], [2.417, 5.4, 19.993], [2.404, 4.126, 18.302], [4.091, 6.753, 19.527], [9.354, 10.408, 22.133], [0.606, 9.294, 21.846], [2.353, 5.158, 22.132], [7.602, 4.044, 21.843], [5.714, 0.18, 19.95], [9.232, 7.967, 19.719], [0.757, 2.856, 17.847], [1.823, 6.899, 14.783], [4.098, 2.812, 17.847], [9.353, 1.276, 23.605], [0.602, 6.569, 21.648], [2.364, 2.679, 19.773], [4.342, 2.368, 15.67], [5.764, 4.125, 15.937], [0.254, 8.423, 14.058], [5.749, 9.436, 17.813], [0.575, 8.207, 17.989], [4.193, 0.93, 11.7], [7.695, 1.793, 15.857], [9.258, 2.668, 19.423], [8.169, 2.259, 14.021], [0.756, 5.373, 18.151], [2.165, 1.683, 15.928], [6.047, 1.017, 15.757], [5.795, 7.852, 19.284], [3.326, 0.014, 14.129], [1.64, 4.489, 13.872], [3.045, 6.457, 16.074], [7.111, 6.402, 15.303], [3.414, 9.996, 12.456], [7.153, 2.51, 17.68], [6.959, 6.724, 12.274], [1.934, 1.306, 14.194], [7.854, 7.778, 17.541]]}, "structure_after_r2SCAN": {"cell_angstrom": [10.5, 10.5, 29.0], "elements": "O O O O Si O O Si O O O Si O O Si O O Si O O O O O O O O O O Si O Si O Si O O Si O Si O O O O Si O Si O O Si O O Si Si Si O O Si O O O O O Si Si O Si Si O Si Si Si O O O O O O O O O O Hf Hf Hf Hf Hf O Hf O O Hf Hf O O O O O O O O Hf O O O Hf Hf O Hf O O Hf Hf O Hf O O Hf O O O O O O Hf O O Hf Hf Hf O O Hf Hf Hf O Hf O O O O O O O O O Tb O Tb Tb O O Ti O O O O O O O Tb Ti O Ti O O Ti O", "tags": "0100001010110000100011001011011001110111011010101010100011111110001101102121212122212111221212222211221212211112222121111221121121112222111112211111111111111111111111", "positions_angstrom": [[1.927, 1.31, 7.732], [8.208, 8.887, 12.222], [3.949, 4.829, 5.961], [0.362, 1.265, 5.611], [1.901, 1.433, 6.099], [4.692, 8.739, 5.477], [3.729, 6.192, 14.669], [2.369, 4.428, 6.091], [-0.491, 2.388, 13.819], [0.579, 6.617, 7.535], [7.94, 0.537, 15.615], [5.118, 5.33, 14.591], [9.398, 4.539, 7.312], [5.057, 4.369, 8.162], [8.849, 8.543, 6.156], [2.846, 0.21, 5.585], [1.391, 9.525, 12.027], [0.757, 1.27, 8.848], [10.086, 7.746, 5.435], [2.122, 8.178, 5.956], [9.01, 0.889, 11.87], [9.205, 6.604, 12.693], [7.41, 8.107, 5.524], [7.438, 3.297, 8.537], [5.416, 2.508, 10.123], [5.612, 6.641, 6.77], [4.985, 8.029, 9.722], [2.456, 8.034, 10.217], [5.364, 5.053, 6.731], [8.304, 8.242, 15.418], [5.604, 5.543, 11.712], [6.166, 9.104, 7.595], [8.04, 3.655, 7.06], [9.32, 3.467, 11.609], [10.425, 4.973, 9.6], [8.92, 8.378, 9.33], [9.86, 1.13, 8.044], [8.799, 2.308, 12.674], [4.15, 6.061, 11.166], [0.665, 2.485, 9.91], [2.357, 2.89, 5.537], [8.282, 9.816, 9.797], [8.062, 7.257, 11.781], [6.804, 4.389, 6.25], [0.188, 3.829, 10.724], [1.598, 4.3, 7.546], [4.108, 8.454, 12.227], [5.981, 8.136, 6.287], [6.504, 0.384, 11.491], [1.528, 5.65, 5.336], [5.258, 1.018, 10.673], [9.491, 1.085, 6.457], [6.061, 3.736, 9.306], [8.904, 10.156, 6.005], [3.611, 9.394, 7.783], [0.962, 7.053, 6.017], [5.316, 4.731, 13.087], [-0.097, 8.279, 9.997], [8.148, 7.213, 10.147], [1.202, 10.446, 9.653], [6.349, 4.779, 10.507], [7.98, 10.26, 11.339], [3.894, 7.61, 10.845], [8.875, 8.168, 7.731], [4.966, 9.235, 8.674], [0.256, 5.11, 8.05], [1.22, 4.479, 11.736], [7.471, 6.927, 15.883], [3.306, 9.262, 6.183], [1.216, 9.064, 10.443], [5.114, 0.15, 9.353], [8.444, 2.309, 6.237], [1.424, 6.354, 23.148], [1.332, -0.022, 19.529], [1.42, 1.105, 23.151], [6.711, 10.247, 17.727], [4.921, 8.794, 23.207], [6.658, 4.975, 17.778], [3.168, 1.144, 21.197], [2.071, 2.62, 13.502], [8.422, 4.983, 21.676], [3.172, 2.398, 22.781], [-0.327, 7.646, 22.778], [8.612, 4.21, 17.528], [6.67, 7.647, 22.778], [8.497, 5.748, 16.157], [-0.348, 6.682, 19.103], [8.522, -0.018, 19.504], [6.671, 1.147, 21.196], [-0.328, 2.396, 22.779], [-0.403, 1.446, 19.126], [1.422, 8.795, 23.21], [1.477, 7.812, 19.369], [-0.327, 3.868, 21.39], [-0.332, 1.146, 21.195], [1.422, 3.546, 23.208], [8.42, 6.351, 23.149], [6.669, 6.396, 21.194], [1.763, 4.43, 15.729], [8.413, 9.193, 17.744], [4.92, 6.353, 23.148], [8.422, 3.542, 23.202], [-0.196, -0.122, 14.438], [1.424, 10.233, 21.682], [6.645, 6.516, 19.087], [4.921, 1.104, 23.151], [4.921, 4.983, 21.678], [-0.416, 0.118, 17.461], [8.494, 5.309, 19.496], [1.358, 9.222, 17.926], [3.186, 1.319, 19.084], [6.671, 9.12, 21.391], [4.922, 10.233, 21.681], [8.422, 8.791, 23.202], [4.922, 3.545, 23.205], [6.615, 1.317, 19.01], [3.169, 6.394, 21.192], [2.99, -0.046, 17.534], [2.702, 7.772, 17.074], [3.224, 5.3, 17.556], [4.87, 5.23, 19.552], [3.171, 3.868, 21.391], [3.171, 7.645, 22.778], [4.91, 2.53, 19.389], [8.363, 3.036, 15.904], [6.672, 2.398, 22.779], [-0.806, 1.471, 15.86], [4.953, 3.885, 17.866], [3.172, 9.118, 21.392], [1.54, 5.225, 19.556], [1.5, 3.95, 17.89], [3.166, 6.613, 19.109], [8.423, 10.233, 21.679], [-0.325, 9.119, 21.392], [1.422, 4.982, 21.678], [6.671, 3.869, 21.39], [4.832, -0.007, 19.477], [8.337, 7.802, 19.211], [-0.179, 2.758, 17.442], [1.0, 6.741, 14.687], [3.211, 2.703, 17.472], [8.422, 1.101, 23.151], [-0.329, 6.394, 21.194], [1.437, 2.492, 19.333], [3.436, 2.339, 15.249], [4.979, 4.057, 15.59], [-0.552, 8.247, 14.038], [4.838, 9.226, 17.516], [-0.283, 8.081, 17.529], [3.925, 0.839, 11.581], [6.805, 1.886, 15.278], [8.33, 2.519, 18.972], [7.413, 2.414, 13.442], [-0.093, 5.266, 17.707], [1.3, 1.513, 15.652], [5.217, 1.136, 15.037], [4.879, 7.702, 19.038], [2.814, 0.033, 14.126], [0.626, 4.468, 13.746], [2.343, 6.255, 15.814], [6.259, 6.413, 14.949], [3.187, 9.973, 12.509], [6.198, 2.336, 17.243], [6.561, 6.785, 12.108], [1.179, 1.058, 13.929], [6.768, 7.625, 17.225]]}, "notes_on_the_results": {"known_limit": "Where our DFT code holds a lanthanide's 4f shell in the core, it uses pslibrary's PAW files with an added f projector. That projector was set by agreement with VASP, so a repeat in VASP isn't wholly independent. "}, "run_times": ["melt and quench of 2 cells with the learned potential PET-MAD, 64 runs (166 atoms): 2,041 to 7,983 s each on 4 vCPUs (AMD EPYC, Intel Xeon).", "r²SCAN relaxation in our DFT code, 128 runs (166 atoms): 125 to 1,268 s each on 16 vCPUs (AMD EPYC, Intel Xeon).", "HSE06 single point in our DFT code, 4 runs (166 atoms): 578 to 921 s each on 16 vCPUs (AMD EPYC, Intel Xeon)."]}